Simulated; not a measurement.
{"formula": "Li2NbF6", "space_group": "P-31m", "property": "magnetic ordering temperature, exchange couplings and magnons", "method": {"name": "r²SCAN fit to collinear orders' energies, with a classical Monte Carlo", "program": "The DFT code and UppASD 6.0.2", "known_error": "On insulators in our tests, it came within a quarter of the measured ordering temperature for 8 of 17, and was mostly too high."}, "notes": ["Those differ slightly, which adds to the error of any difference between the runs, and can by itself fail a check.", "These values belong to the calculated collinear order, which may well not be the real one, and another order would have others.", "The couplings are from the energies of collinear orders, with the relaxed crystal held. 18 runs were made, in cells of up to 36 atoms. The k-meshes have 48 to 144 points. The order's distortion, which is averaged out of the structure, is left out of these runs too. It lowers the calculated order, so the model can understate that order's stability and its ordering temperature.", "The Curie–Weiss temperature is much rougher than an ordering temperature, and can have the wrong sign where couplings compete.", "With the same couplings, quantum spins S would have mean-field and Curie–Weiss temperatures (S + 1)/S times as large as these classical ones.", "The remaining notes are on the crystal's structure and ground state.", "r²SCAN can choose the wrong magnetic order, or give one to a crystal that really has none."], "caution": "Some of these results are doubtful; see the notes after them.", "values": {"neel_temperature_K": null}, "structure": {"cell": {"a": 4.914, "c": 4.628}, "sites": [["Li", "2c", "1/3", "2/3", 0], ["Nb", "1b", 0, 0, 0.5], ["F", "6k", 0.3251, 0, 0.2429]], "relaxed_in": "r²SCAN", "starting_structure": "a measured one from the Crystallography Open Database"}, "ground_state": {"method": "r²SCAN", "program": "dft", "energy_above_hull_meV_per_atom": 2, "magnetic_order": "antiferromagnetic", "kind_of_order_is_decided_in_this_method": false}, "notes_on_the_results": {"notes": ["The fit is too poor for any of the figures below to be given as a value. Such a misfit comes from couplings of more than two spins, from orbitals that are filled differently in different orders, or from longer couplings than could be fitted.", "They are fitted to E = −Σ J e·e over pairs of unit vectors, so a positive J favours parallel spins. There are 6 couplings, out to 9.3 Å, which take in those of longer bonds. Of the couplings, 4 are too small to tell from none, and taken as none. The fit misses the energies by 3.7 meV per spin, where those energies span 15 meV per spin. The spins are Nb 1.0 μB, by the orders' net moments.", "The chief couplings in meV, each with the first atom's number of such neighbours and how their spins lie: Nb–Nb −2.99 (6 at 4.91 Å, 67% opposed), +3.13 (6 at 8.51 Å, 33% opposed).", "All of one atom's couplings add up to: Nb +12.2 meV. In such a sum each counts as positive where it favours this order. In the model, parallel spins lie 5.7 meV per spin above this order, with the structure held.", "Cooled in UppASD, the model ends in a spiral or canted state, 7.7 meV per spin below this order. That gain is 55.9% of the cooled state's energy. In that state the Nb–Nb pairs at 4.91 Å that are parallel in this order have a mean cosine of −0.49, and the Nb–Nb pairs at 8.51 Å that are opposed in this order have a mean cosine of +1.00.", "In a classical Monte Carlo (UppASD) the cooled state orders at 58 K, against 107 K in mean field. That state isn't the collinear order that was calculated. In one direction its order has next to no stiffness, since its layers or chains are hardly coupled or since couplings cancel, and a lone layer or chain of such spins never quite orders. So the Monte Carlo's figure is only an estimate: the temperature at which the order spreads across the finite sample that was simulated, or across one of its layers. Whether and where the real crystal orders would depend on its anisotropy and on quantum fluctuations, which are left out. The Curie–Weiss temperature is +3.2 K.", "The remaining notes are on the crystal's structure and ground state.", "The magnetic order is undecided, since the lowest states are too close to rank with confidence.", "In its magnetic order, a distortion strains the crystal by up to 1.5% and shifts atoms by up to 0.02 Å, which is averaged out in the structure that is given.", "Without a U, the gap in r²SCAN of a compound with moments on an open d shell can be several times too narrow."]}, "run_times": {"this_property": ["r²SCAN single point, 16 runs (spin-polarised): from 9 s (18 atoms, 96 k-points) to 40 s (36 atoms, 60 k-points) on 16 vCPUs (AMD EPYC), summing to 4.3 min.", "r²SCAN single point, 2 runs (18 atoms, 144 k-points, spin-polarised): 19 to 30 s each on 4 vCPUs (AMD EPYC).", "UppASD, classical Heisenberg Monte Carlo temperature scan with the model's ground state (4 spins and 24 couplings per cell, supercells of some thousands of spins): 2.3 min on 16 vCPUs (AMD EPYC).", "Together these used 1.8 vCPU-hours."]}}